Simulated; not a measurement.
{"formula": "LaAl3", "space_group": "P6_3/mmc", "property": "relaxed structure and ground state", "method": {"name": "PBE", "program": "VASP 6.6.1", "in_general": "The crystal is relaxed with density functional theory in VASP, a plane-wave PAW code, using PBE, a GGA functional, with spin. DFT starts from a learned potential's guess (PET-MAD or PET-OMat) where that lies near the starting structure, and from the starting structure too where the guess goes far. A few collinear magnetic orders are tried wherever a moment survives, and the relaxation keeps the starting symmetry unless such an order lowers it. All this is at 0 K, for perfectly ordered crystals, without zero-point energy, spin–orbit coupling, a Hubbard U or long-range dispersion forces. VASP gives the energies, forces and stresses, and our own optimiser moves the atoms and the cell, with the stress corrected for the finite cutoff."}, "structure": {"cell": {"a": 6.703, "c": 4.601}, "sites": [["La", "2c", "1/3", "2/3", 0.25], ["Al", "6h", 0.862, 0.724, 0.25]], "relaxed_in": "PBE", "starting_structure": "a calculated one from the Materials Project", "before_relaxation": {"space_group": "P6_3/mmc", "cell": {"a": 6.695, "c": 4.622}, "sites": [["La", "2c", "1/3", "2/3", 0.25], ["Al", "6h", 0.8645, 0.729, 0.25]]}}, "values": {"volume_Å3_per_atom": 22.38, "density_g_per_cm3": 4.08, "formation_energy_eV_per_atom": -0.452, "band_gap_eV": 0.0, "magnetic_order": "none"}, "notes_on_the_results": {"notes": ["Relaxed LaAl₃: space group P6_3/mmc, 8 atoms in the primitive cell, 22.38 Å³ per atom, 4.08 g/cm³", "Neighbours: La has 12 Al (6 at 3.23 and 6 at 3.37 Å) [distorted anticuboctahedron]. Al has 6 Al (2 at 2.78 and 4 at 2.80 Å) and 4 La (2 at 3.23 and 2 at 3.37 Å).", "Formation energy: −0.452 eV per atom, from double hcp La (space group P6_3/mmc) and fcc Al (space group Fm-3m).", "Magnetism: no moments survive from a start with parallel spins.", "Band gap (PBE): none, so it is a metal. The density of states at the Fermi level, averaged over about 0.1 eV, is 0.39 per eV per atom."]}, "run_times": {"this_calculation": ["VASP, PBE single point, 2 runs (8 atoms): 16 s (36 k-points, spin-polarised, light settings) and 20 s (324 k-points) on 16 vCPUs.", "The learned potential PET-OMat, finite-difference Hessian to precondition DFT's relaxation, 2 runs (8 atoms): 8 to 9 s each on 4 vCPUs (AMD EPYC).", "VASP, PBE relaxation, 2 runs (8 atoms): 46 s (175 k-points, 3 steps) and 63 s (324 k-points, 4 steps) on 16 vCPUs (Intel Xeon).", "VASP, PBE single point with band energies (8 atoms, 324 k-points, bands at 78 k-points): 40 s on 16 vCPUs (AMD EPYC).", "Together these used 50 vCPU-minutes."]}}